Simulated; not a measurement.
{"formula": "MnNiPdAl", "space_group": "I-4m2", "property": "relaxed structure and formation energy", "method": {"name": "r²SCAN", "program": "dft", "known_error": "On magnetic metals in our tests, it missed measured formation enthalpies by 0.08 eV per atom and volumes by 2% on average. Its competing phases and elements may have used any of our builds. Put on one zero, their energies agreed within 0.13 meV per atom in nine of ten, but about one magnetic run in fifty ended in another state."}, "notes": ["A learned potential took the relaxation's first steps, and DFT finished it. No distortion of lower symmetry was looked for, except any that an order of spins or orbitals brings, so the crystal may be unstable against one.", "The hull is built from a list of measured and predicted phases of these elements, in the same method. Most of those were relaxed by a learned potential and then loosely by DFT, which in a few left the potential's cell as it was.", "In our tests the cohesive energies of 22 transition metals missed by 0.4 eV per atom on average, and a compound carries its elements' errors in proportion.", "The states at the Fermi level are averaged over about 0.1 eV.", "Our list of phases has no other structure of this formula, so none was compared.", "r²SCAN can give a metal moments that are too large, or that the real one lacks, and can choose the wrong order."], "structure": {"cell": {"a": 4.023, "c": 6.589}, "sites": [["Mn", "2a", 0, 0, 0], ["Ni", "2c", 0, 0.5, 0.25], ["Pd", "2d", 0, 0.5, 0.75], ["Al", "2b", 0, 0, 0.5]], "relaxed_in": "r²SCAN", "before_relaxation": {"source": "a calculated one from the Alexandria database", "space_group": "I-4m2", "cell": {"a": 3.948, "c": 6.919}, "sites": [["Mn", "2a", 0, 0, 0], ["Ni", "2c", 0, 0.5, 0.25], ["Pd", "2d", 0, 0.5, 0.75], ["Al", "2b", 0, 0, 0.5]]}}, "values": {"formation_energy_eV_per_atom": -0.562, "energy_above_hull_meV_per_atom": 58, "cohesive_energy_eV_per_atom": 4.46, "band_gap_eV": 0.0, "states_at_fermi_level_per_eV_per_atom": 0.37, "unenhanced_sommerfeld_coefficient_mJ_per_K2_per_mol_of_atoms": 0.87, "density_g_per_cm3": 7.69, "volume_Å3_per_atom": 13.33, "magnetic_order": "ferromagnetic", "kind_of_order_is_decided_in_this_method": true, "net_moment_μB_per_formula_unit": 4.65, "dimensions_of_bonding": 3, "is_polar": false, "nearest_neighbours_Å": {"Mn–Ni": 2.6, "Mn–Pd": 2.6, "Ni–Al": 2.6}, "neighbours": {"Mn": "4 Ni at 2.60 Å, 4 Pd at 2.60 Å and 4 Al at 2.84 Å [cuboctahedron]", "Ni": "4 Mn at 2.60 Å, 4 Al at 2.60 Å and 4 Pd at 2.84 Å [cuboctahedron]", "Pd": "4 Mn at 2.60 Å, 4 Al at 2.60 Å and 4 Ni at 2.84 Å [cuboctahedron]", "Al": "4 Ni at 2.60 Å, 4 Pd at 2.60 Å and 4 Mn at 2.84 Å [cuboctahedron]"}, "lowest_mixture_of_other_formulas": [{"formula": "Ni2MnAl", "space_group": "I4/mmm", "share_of_atoms": 0.5, "formation_energy_eV_per_atom": -0.505, "structure_is_by_analogy": true}, {"formula": "PdAl", "space_group": "P2_13", "share_of_atoms": 0.25, "formation_energy_eV_per_atom": -0.926, "structure_is_from": "the Materials Project"}, {"formula": "MnPd", "space_group": "P4/mmm", "share_of_atoms": 0.25, "formation_energy_eV_per_atom": -0.544, "structure_is_from": "the Materials Project"}], "energy_above_that_mixture_meV_per_atom": 58}, "notes_on_the_results": {"notes": ["The formation energy is relative to antiferromagnetic δ-Mn (lower in r²SCAN than its usual form), ferromagnetic fcc Ni, fcc Pd (ferromagnetic in r²SCAN, unlike the real metal; the moments lower that metal by about 10 meV per Pd atom) and fcc Al."]}, "run_times": {"relaxation_and_ground_state": ["The learned potential PET-OMat, first guess at the structure, which DFT may not use (4 atoms): 9 s on 4 vCPUs (Intel Xeon).", "r²SCAN single point, 11 runs (spin-polarised): from 10 s (4 atoms, 200 k-points) to 53 s (16 atoms, 200 k-points, light settings) on 4 vCPUs (Intel Xeon), summing to 4.4 min.", "r²SCAN single point, 3 runs (spin-polarised, light settings): from 11 s (8 atoms, 500 k-points) to 19 s (16 atoms, 216 k-points) on 16 vCPUs, summing to 45 s.", "r²SCAN relaxation (4 atoms, 800 k-points, spin-polarised, 8 steps): 41 s on 4 vCPUs (Intel Xeon).", "r²SCAN relaxation, 7 runs (spin-polarised): from 25 s (8 atoms, 405 k-points, 9 steps) to 39 s (8 atoms, 864 k-points, 6 steps) on 16 vCPUs (Intel Xeon), summing to 3.5 min.", "r²SCAN single point with band energies (4 atoms, 4,000 k-points, bands at 349 k-points, spin-polarised): 17 s on 16 vCPUs (Intel Xeon).", "Together these used 94 vCPU-minutes."]}}